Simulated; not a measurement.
{"formula": "Sc5Al2As", "space_group": "I4/mcm", "property": "electric field gradients and quadrupole couplings", "method": {"name": "r²SCAN", "program": "dft", "known_error": "In our tests on 74 crystals, 83 quadrupole couplings of various elements lay typically 10% from the measured ones, and within 25% four times in five, though small ones can be far off."}, "notes": ["The gradients are for atoms at rest. Vzz is the tensor's principal value of largest size. A coupling is the size of eQVzz/h, for the isotope's tabulated quadrupole moment Q (Stone, IAEA, INDC(NDS)-0833, 2021). A site's number counts its element's sites in the structure's order."], "caution": "Some of these results are doubtful; see the notes after them.", "structure": {"cell": {"a": 7.577, "c": 11.452}, "sites": [["Sc", "4c", 0, 0, 0], ["Sc", "16l", 0.1588, 0.6588, 0.1517], ["Al", "8h", 0.3638, 0.8638, 0], ["As", "4a", 0, 0, 0.25]], "relaxed_in": "r²SCAN", "starting_structure": "a guess, made by putting other elements into a known structure and scaling its cell"}, "values": {"sites": {"Sc1": {"Vzz_1e21_V_per_m2": 4.87, "asymmetry": 0.0, "isotope": "45Sc", "quadrupole_coupling_size_MHz": 25.9, "highest_NQR_line_MHz": 5.55}, "Sc2": {"Vzz_1e21_V_per_m2": -2.74, "asymmetry": 0.3, "isotope": "45Sc", "quadrupole_coupling_size_MHz": 14.6, "highest_NQR_line_MHz": 3.09}, "Al": {"Vzz_1e21_V_per_m2": -1.54, "asymmetry": 0.64, "isotope": "27Al", "quadrupole_coupling_size_MHz": 5.45, "highest_NQR_line_MHz": 1.53}, "As": {"Vzz_1e21_V_per_m2": -8.0, "asymmetry": 0.0, "Vzz_axis": "along c (towards a neighbouring Sc)", "isotope": "75As", "quadrupole_coupling_size_MHz": 60.2, "highest_NQR_line_MHz": 30.1}}}, "ground_state": {"method": "r²SCAN", "program": "dft", "energy_above_hull_meV_per_atom": 86, "magnetic_order": "none"}, "notes_on_the_results": {"notes": ["By Löwdin's projections, As's p orbital along the axis of Vzz holds 1.42 electrons, and the two across it 1.35 each on average. These counts move charge from anions to cations, so they compare only between sites with like neighbours, and to about 0.03 electron. In our tests an imbalance of under 0.2 electron followed the gradient poorly.", "At Sc1, Sc2 and Al, a coarser mesh of k-points may change the gradient by up to a quarter, or by 0.04 × 10²¹ V/m² where it is small."]}, "run_times": {"this_property": ["r²SCAN single point with electric field gradients, 2 runs (16 atoms): 8 s (7×7×7 k-mesh) and 10 s (600 k-points) on 16 vCPUs (AMD EPYC).", "r²SCAN single point (16 atoms, 7×7×7 k-mesh): 14 s on 16 vCPUs (AMD EPYC).", "Together these used 8.5 vCPU-minutes."]}}